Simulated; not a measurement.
{"formula": "Pd5GaP", "space_group": "P4/mmm", "property": "surface energy and work function", "of": {"face": "(1 0 1)", "termination": "half a plane of Pd, with Pd at 0.71 Å and Pd at 0.98 Å beneath it as cut"}, "method": {"name": "r²SCAN on a slab", "program": "dft", "known_error": "In our r²SCAN tests, work functions were 0.2 eV too low on average and up to 0.7 (37 faces of 16 crystals), and five elements' mean surface energies within 21% of measurement; compounds' are untested."}, "notes": ["The surface stress is rough: in our test on one face of a metal, it went from 0.8 to 1.9 N/m with the mesh and the thickness.", "The cut leaves half of one plane on each side, and a face that ends in a whole plane can have very different values.", "The cut breaks 29.5 Pd–Pd (2.76 to 2.84 Å), 13.1 Pd–Ga (2.76 to 2.78 Å) and 6.5 Pd–P (2.41 Å) bonds per nm², for the two new faces together.", "The slab is bare and stoichiometric. A learned potential (PET-OMat) chose its cut and starting positions, from which r²SCAN relaxed it. A reconstruction may have been missed, and no other thickness was tried."], "structure": {"cell": {"a": 3.899, "c": 6.795}, "sites": [["Pd", "1a", 0, 0, 0], ["Pd", "4i", 0, 0.5, 0.291], ["Ga", "1c", 0.5, 0.5, 0], ["P", "1b", 0, 0, 0.5]], "relaxed_in": "r²SCAN", "starting_structure": "a calculated one from the Materials Project", "slab": {"atoms": 56, "thickness_A": 13.5, "surface_cell": {"a": 3.9, "b": 15.67, "gamma": 90.0}}}, "values": {"surface_energy_J_per_m2": 1.47, "work_function_eV": 4.48, "tensile_surface_stress_averaged_over_directions_N_per_m": 1.7, "outer_atoms_move_out_from_slab_middle_A": {"Pd": -0.19}}, "ground_state": {"method": "r²SCAN", "program": "dft", "energy_above_hull_meV_per_atom": 0, "magnetic_order": "none"}, "notes_on_the_results": {"notes": ["Another cut of this face gives 1.48 J/m², as the mean of its two sides."]}, "run_times": {"this_property": ["The learned potential PET-OMat, first guess at the structure, which DFT may not use (7 atoms): 8 s on 4 vCPUs (AMD EPYC).", "The learned potential PET-OMat, screening and relaxations of candidate slabs, 4 runs (at most 112 atoms): from 49 s (1 face) to 3.7 min (13 faces) on 16 vCPUs, summing to 6.4 min.", "r²SCAN relaxation in a fixed cell, 5 runs (cell with vacuum): from 25 s (28 atoms, 49 k-points, 5 steps) to 98 s (56 atoms, 30 k-points, 5 steps) on 16 vCPUs (AMD EPYC), summing to 5.3 min.", "r²SCAN single point, 8 runs: from 13 s (14 atoms, 10×10×10 k-mesh) to 2.0 min (56 atoms, 56 k-points, cell with vacuum) on 16 vCPUs (AMD EPYC), summing to 7.5 min.", "r²SCAN single point, 2 runs (7 atoms): 33 s (1,904 k-points) and 45 s (1,960 k-points) on 4 vCPUs (AMD EPYC).", "Together these used 5.2 vCPU-hours.", "These runs were for 5 cuts of its faces together."]}}